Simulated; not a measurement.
{"formula": "BaPdSn3", "space_group": "I4mm", "property": "electron–phonon coupling and superconductivity", "method": {"name": "Harmonic phonons and their coupling to the electrons by linear response in PBEsol, with spin–orbit coupling, and then the isotropic Eliashberg equations, with an assumed μ* of 0.13, the conventional value (arXiv:cond-mat/9604124), which we take at the phonons' root mean square energy", "program": "dft", "known_error": "In our tests on 11 heavy superconductors it gave 0.4 to 3.4 times the measured transition temperatures, and typically 0.8 times."}, "notes": ["The mesh of phonons stands for a supercell 11 Å wide. The electrons' smearing of 0.4 eV, with which the phonons were calculated, can hide a weak charge-density wave. For the sums over the Fermi surface, the phonons and their coupling were interpolated onto a much denser mesh.", "A transition temperature of zero means that none was found down to 0.1 K.", "It's in PBEsol since the DFT code's linear response in r²SCAN doesn't take spin–orbit coupling."], "caution": "Some of these results are doubtful; see the notes after them.", "values": {"electron_phonon_coupling_lambda": 0.33, "lambda_by_the_element_that_moves": {"Ba": 0.07, "Pd": 0.05, "Sn": 0.21}, "three_lowest_branches_share_of_lambda_percent": 31, "most_strongly_coupled_share_of_the_zone_that_gives_half_of_lambda_percent": 40, "superconducting_temperature_K": 0.0, "superconducting_temperature_at_other_mu_star_K": {"0.10": 0.13, "0.16": 0}, "superconducting_temperature_anisotropic_K": 0.0, "sommerfeld_coefficient_with_phonon_enhancement_mJ_per_K2_per_mol_of_formula_units": 5.4, "states_of_both_spins_at_fermi_level_per_eV_per_atom": 0.35, "plasma_energy_eV": 4.4, "root_mean_square_fermi_speed_1e6_m_per_s": 0.75, "coupling_weighted_logarithmic_mean_phonon_energy_meV": 10, "coupling_weighted_root_mean_square_phonon_energy_meV": 12, "lambda_times_mean_square_phonon_energy_meV2": 50, "phonon_energy_below_which_half_of_lambda_lies_meV": 10, "highest_phonon_energy_meV": 23}, "structure": {"cell": {"a": 4.934, "c": 11.219}, "sites": [["Ba", "2a", 0, 0, 0], ["Pd", "2a", 0, 0, 0.3501], ["Sn", "2a", 0, 0, 0.588], ["Sn", "4b", 0, 0.5, 0.2504]], "relaxed_in": "r²SCAN", "starting_structure": "a calculated one from the Materials Project"}, "ground_state": {"method": "r²SCAN", "program": "dft", "energy_above_hull_meV_per_atom": 0, "magnetic_order": "none"}, "notes_on_the_results": {"notes": ["The values aren't for the structure given, but for the one to which it relaxes again in PBEsol without spin–orbit coupling, where its volume is 3.1% smaller.", "With an eighth of the points on the mesh for the Fermi surface, λ comes out within 1%. The full mesh's density of states is within 3% of the converged one. The phonons' own mesh wasn't refined. The phonons were calculated directly at none of the wavevectors that would double the primitive cell, so an instability there could be missed."]}, "run_times": {"this_property": ["PBEsol single point, 2 runs (5 atoms): 5 s (75 k-points) and 10 s (600 k-points) on 4 vCPUs (AMD EPYC).", "PBEsol relaxation, 2 runs (5 atoms): 13 s (288 k-points, 5 steps) and 14 s (600 k-points, 4 steps) on 4 vCPUs (AMD EPYC).", "PBEsol+SOC DFPT electron–phonon coupling with its ground state, Boltzmann resistivity and Eliashberg equations (5 atoms, 243 k-points, 9-point q-mesh, 4,608-point fine k- and q-mesh): 37 min on 60 vCPUs (AMD EPYC).", "Together these used 37 vCPU-hours."]}}